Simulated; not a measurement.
{"formula": "PdO", "space_group": "P4_2/mmc", "property": "plasma frequency and Fermi velocity", "method": {"name": "r²SCAN", "program": "The DFT code and BoltzTraP2 26.3.1", "known_error": "In our tests on 28 metals, its plasma frequencies missed the measured ones by 13% in the median and were mostly too high, most of all in the magnets Fe and FeSn, at 1.7 and 2.6 times the measured."}, "notes": ["BoltzTraP2 interpolated the bands from 2277 irreducible k-points. The sums over the Fermi surface are at 300 K, without spin–orbit coupling. The plasma frequency is Drude's, unscreened. All electrons are taken to have one mean free path λ, which isn't calculated. Correlations that make electrons heavier are left out."], "caution": "Some of these results are doubtful; see the notes after them.", "values": {"plasma_frequency_eV": 1.4, "rms_fermi_velocity_1e5_m_per_s": 2.37, "resistivity_times_mean_free_path_1e-16_ohm_m2": 65.7, "lowest_plasma_frequency_eV": 1.11, "highest_plasma_frequency_eV": 1.52, "resistivity_times_mean_free_path_along_best_axis_1e-16_ohm_m2": 58.2, "resistivity_times_mean_free_path_along_worst_axis_1e-16_ohm_m2": 88.4}, "structure": {"cell": {"a": 3.054, "c": 5.365}, "sites": [["Pd", "2c", 0, 0.5, 0], ["O", "2e", 0, 0, 0.25]], "relaxed_in": "r²SCAN", "starting_structure": "a measured one from the Crystallography Open Database"}, "ground_state": {"method": "r²SCAN", "program": "dft", "energy_above_hull_meV_per_atom": 0, "magnetic_order": "none"}, "notes_on_the_results": {"notes": ["The plasma frequency is 1.52 eV in the ab plane and 1.11 along c, with a root mean square of 1.40.", "The resistivity times λ is 58.2 × 10⁻¹⁶ Ω m² in the ab plane and 88.4 along c, with a harmonic mean of 65.7.", "In this method it has few carriers, whose number rests on a slight overlap of the bands, so these figures are only rough.", "The remaining notes are on the crystal's structure and ground state.", "The ground state's bands, in r²SCAN, touch or overlap only slightly, and that functional can close a real gap."]}, "run_times": {"this_property": ["r²SCAN single point with band energies, 6 runs (4 atoms, 810 k-points): from 3 s (bands at 147 k-points) to 8 s (bands at 320 k-points) on 4 vCPUs, summing to 27 s.", "r²SCAN single point with band energies (4 atoms, 810 k-points, bands at 2,277 k-points): 5 s on 16 vCPUs (AMD EPYC).", "BoltzTraP2, band interpolation and Boltzmann transport, 4 runs (4 atoms, 3 bands): from 4 s (147 irreducible k-points) to 30 s (2,277 irreducible k-points) on 4 vCPUs (Intel Xeon), summing to 47 s.", "Together these used 6.3 vCPU-minutes."]}}